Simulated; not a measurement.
{"formula": "GdAlO3", "space_group": "Pnma", "property": "relaxed structure and ground state", "method": {"name": "PBE0", "program": "dft", "in_general": "The crystal is relaxed with density functional theory in a plane-wave PAW code, using PBE0, a hybrid functional with a quarter of exact exchange, with spin. DFT starts from a learned potential's guess (PET-MAD or PET-OMat) where that lies near the starting structure, and from the starting structure too where the guess goes far. A few collinear magnetic orders are tried wherever a moment survives, and the relaxation keeps the starting symmetry unless such an order lowers it. All this is at 0 K, for perfectly ordered crystals, without zero-point energy, spin–orbit coupling, a Hubbard U or long-range dispersion forces. Here r²SCAN relaxes each crystal first and searches its magnetic orders. PBE0 then relaxes it again on a coarser k-mesh, and its energy is corrected to the usual mesh by the change that r²SCAN shows between the two. In HSE06, where we tested it, that leaves an error of about 2 meV per atom in an insulator, and up to 20 in a metal. Where both functionals give a crystal no moments and a gap of over 0.15 eV, and r²SCAN shows that the coarser mesh displaces its structure, that is corrected in the same way."}, "values": {"volume_Å3_per_atom": 10.35, "density_g_per_cm3": 7.45, "formation_energy_eV_per_atom": -3.424, "band_gap_eV": 7.67, "least_direct_gap_eV": 7.67, "magnetic_order": "antiferromagnetic", "net_spin_moment_μB_per_formula_unit": 0.0, "largest_atomic_spin_moment_μB": 6.87}, "structure": {"cell": {"a": 5.313, "b": 7.437, "c": 5.238}, "sites": [["Gd", "4c", 0.042, 0.25, 0.4905], ["Al", "4a", 0, 0, 0], ["O", "4c", 0.4839, 0.25, 0.5748], ["O", "8d", 0.2135, 0.5398, 0.7139]], "relaxed_in": "PBE0", "starting_structure": "a measured one from the Crystallography Open Database", "before_relaxation": {"space_group": "Pnma", "cell": {"a": 5.305, "b": 7.449, "c": 5.254}, "sites": [["Gd", "4c", 0.0378, 0.25, 0.4919], ["Al", "4a", 0, 0, 0], ["O", "4c", 0.4861, 0.25, 0.5721], ["O", "8d", 0.215, 0.5382, 0.7153]]}}, "measured": ["Measured at 295 K: a = 5.305 Å, b = 7.449 Å and c = 5.254 Å (Acta Crystallographica C, 2004; COD 2014561). The relaxed volume is 0.3% smaller. In the measured cell, the relaxed fractional coordinates put every atom within 0.03 Å of its measured place."], "notes_on_the_results": {"notes": ["Relaxed GdAlO₃: space group Pnma, 20 atoms in the primitive cell, 10.35 Å³ per atom, 7.45 g/cm³", "Neighbours: Gd has 10 O (8 at 2.30 to 2.62 and 2 at 2.98 to 3.00 Å) [2 more O at 3.18 Å]. Al has 6 O (4 at 1.90 and 2 at 1.91 Å) [AlO₆ octahedron]. O1 has 2 Al at 1.90 Å (156° apart) and 4 Gd (2 at 2.30 to 2.39 and 2 at 2.98 to 3.00 Å). O2 has 2 Al at 1.90 and 1.91 Å (156° apart) and 3 Gd (1 at 2.33, 1 at 2.50 and 1 at 2.62 Å). The shortest Gd–Al distance is 3.06 Å, Gd–Gd 3.66 Å and Al–Al 3.72 Å.", "Formation energy: −3.424 eV per atom, from ferromagnetic hcp Gd (space group P6_3/mmc), fcc Al (space group Fm-3m) and O₂ molecules.", "Magnetism: antiferromagnetic, with no net moment. Spins are opposed in all of the Gd–Gd pairs at 3.66 Å and in all at 3.75 Å. The spins form alternating (110) layers, 2.2 Å apart. The pairs that O bridges at over 140° are Gd–O–Gd at 5.06 to 5.31 Å (161 to 166°), all parallel. The moments within atomic spheres, whose radii are about 0.4 of each atom's shortest bond and so grow with it, are Gd ±6.87 μB. r²SCAN searched the magnetic orders from 13 collinear starts, and its best with opposed spins was then relaxed in PBE0, as were parallel spins. In PBE0 it lies 1.4 meV per Gd below them. In r²SCAN itself, the best order with opposed spins lies 2.3 meV per Gd below parallel spins.", "r²SCAN had relaxed the crystal to 10.36 Å³ per atom.", "Band gap (PBE0): 7.67 eV, direct, at Γ. On this structure r²SCAN's gap is 4.87 eV, from Γ to the zone-boundary point k = (0.5, 0, 0), and its least direct gap is 4.91 eV. Here k is in the reciprocal axes of the conventional cell."]}, "run_times": {"this_calculation": ["r²SCAN single point, 10 runs (20 atoms, spin-polarised): from 34 s (54 k-points) to 79 s (36 k-points, light settings) on 4 vCPUs, summing to 8.5 min.", "r²SCAN single point, 13 runs (spin-polarised): from 10 s (40 atoms, 16 k-points, light settings) to 52 s (20 atoms, 200 k-points) on 16 vCPUs, summing to 4.6 min.", "r²SCAN relaxation (20 atoms, 54 k-points, spin-polarised, 8 steps): 28 s on 16 vCPUs (AMD EPYC).", "PBE0 single point, 4 runs (20 atoms, 3×3×3 k-mesh, spin-polarised): 46 to 78 s each on 16 vCPUs (AMD EPYC), summing to 4.0 min.", "PBEsol+U single point, 2 runs (20 atoms, 18 k-points, spin-polarised): 20 to 26 s each on 4 vCPUs (Intel Xeon).", "PBE0 relaxation, 2 runs (20 atoms, 3×3×3 k-mesh, spin-polarised, 6 steps): 4.6 to 6.7 min each on 16 vCPUs (AMD EPYC).", "r²SCAN single point with band energies, 3 runs (20 atoms, 200 k-points, spin-polarised): from 28 s (bands at 22 k-points) to 44 s (bands at 81 k-points) on 16 vCPUs (AMD EPYC), summing to 1.7 min.", "PBE0 single point with band energies (20 atoms, 24 k-points, bands at 4 k-points, spin-polarised): 2.7 min on 16 vCPUs (Intel Xeon).", "Together these used 7.2 vCPU-hours."]}}